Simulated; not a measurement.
{"formula": "Fr2AgAuCl6", "space_group": "I4/mmm", "property": "spin–orbit splittings at the band edges", "method": {"name": "r²SCAN with spin–orbit coupling", "program": "dft", "known_error": "In our tests on 11 semiconductors with no atom heavier than tellurium, r²SCAN's split-off energies were typically 5% under the measured ones (in Carrier and Wei, arXiv:cond-mat/0403409), while its gaps are usually too narrow, and its spin splittings have had only one test against measurement (Sakano et al., arXiv:1205.3005)."}, "notes": ["The bands, and so the gap, were made self-consistent with spin–orbit coupling, with no atom moved.", "The crystal has an inversion, which with time reversal keeps every level twofold, so no band's spins are split.", "Coordinates of k are in the reciprocal axes of the conventional cell.", "The remaining notes are on the crystal's structure and ground state.", "Rough estimates, from structures that learned potentials relaxed, put some other structures of this formula higher, and DFT didn't calculate them.", "Nearly all the compounds of Fr from which the hull is built are copies of like elements' compounds, so a missing competing phase is likelier than usual.", "r²SCAN+rVV10 puts Cu's and Ag's filled d levels too high, so such a compound's gap is typically 1 to 2 eV too narrow, and can close."], "structure": {"cell": {"a": 7.253, "c": 11.071}, "sites": [["Fr", "4d", 0, 0.5, 0.25], ["Ag", "2a", 0, 0, 0], ["Au", "2b", 0, 0, 0.5], ["Cl", "4e", 0, 0, 0.2165], ["Cl", "8h", 0.2716, 0.2716, 0]], "relaxed_in": "r²SCAN+rVV10", "starting_structure": "a guess, made by putting other elements into another crystal's structure, with its cell estimated from like compounds, by learned potentials and a fit to DFT's volumes"}, "values": {"r²SCAN_gap_without_the_coupling_eV": 0.58, "r²SCAN_gap_with_the_coupling_eV": 0.6, "valence_top_at": "near k = (0.32, 0, 0.01)", "conduction_bottom_at": "near k = (0.49, 0, 0.01)", "valence_spin_splitting_meV": 0, "valence_spin_splitting_coefficient_α_eV_Å": 0, "conduction_spin_splitting_meV": 0, "conduction_spin_splitting_coefficient_α_eV_Å": 0}, "ground_state": {"method": "r²SCAN+rVV10", "program": "dft", "energy_above_hull_meV_per_atom": 0, "magnetic_order": "none"}, "notes_on_the_results": {"notes": ["Without the coupling, neither edge is a threefold level that lies clear of the other bands, so no split-off energy is given."]}, "run_times": {"this_property": ["r²SCAN single point, 2 runs (10 atoms): 16 s (32 k-points) and 22 s (5×5×5 k-mesh) on 4 vCPUs (Intel Xeon).", "r²SCAN single point with band energies, 2 runs (10 atoms, 75 k-points): 24 s (bands at 24 k-points) and 47 s (bands at 62 k-points) on 4 vCPUs (Intel Xeon).", "r²SCAN+SOC single point with band energies (10 atoms, 75 k-points, with a search for the band edges over many further k-points): 73 s on 16 vCPUs (AMD EPYC).", "Together these used 27 vCPU-minutes."]}}